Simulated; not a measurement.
{"formula": "HfAu", "space_group": "P4/nmm", "property": "a structure, formation energy and energy above competing phases from up to four learned potentials", "method": {"name": "a look by learned potentials, starting from the crystal as relaxed in r²SCAN", "program": "UPET 0.3.1; MACE 0.3.16; ASE 3.30", "run_in": "the learned potential PET-MAD", "as_run": ["Learned potentials relaxed the crystal again, with its symmetry kept, so the structure and all values here come from their relaxations and not from DFT's. They give no moments and no gap. This is PET-MAD's structure."], "in_general": "Up to four learned potentials, and not DFT, relax the crystal, its elements and its likeliest competing phases: PET-MAD 1.6 and PET-OMATPES, which learned r²SCAN, and PET-OMat and MACE-MPA-0, which learned PBE. The first that suits it gives the values. None has dispersion or tells magnetic orders apart. For nine in ten dense, nonmagnetic crystals, volume was within 1% of r²SCAN's, and energy above competing phases within 25 meV per atom. ASE relaxes each structure, and our own scripts compare their energies. A gas is taken as a solid, with a fixed correction to r²SCAN's gas in the potentials that learned that functional."}, "notes": ["potential | learned from | space group | volume (Å³ per atom) | formation energy (eV per atom) | height above the lowest mixture (meV per atom)", "Fixed settings of the potentials' relaxations of a crystal and its competing phases, unless a run says otherwise: BFGS moves the atoms and the cell together, in steps of up to 0.15 Å, until the forces are under 0.003 eV/Å or ten energies in a row lie within 0.04 meV per atom. It stops after 300 steps, or fewer in a cell of over 20 atoms, and has then settled only if its energy moved by under 2 meV per atom in the last fifth of those steps."], "values": {"volume_in_a_learned_potential_at_its_own_relaxed_structure_in_Å³_per_atom": 19.26, "formation_energy_in_a_learned_potential_at_its_own_relaxed_structures_in_eV_per_atom": -0.558, "energy_above_competing_phases_in_a_learned_potential_at_its_own_relaxed_structures_in_meV_per_atom": -24}, "structure": {"origin_choice": 2, "cell": {"a": 3.491, "c": 6.33}, "sites": [["Hf", "2c", 0.25, 0.25, 0.1485], ["Au", "2c", 0.25, 0.25, 0.6278]], "relaxed_in": "r²SCAN", "starting_structure": "a calculated one from the Materials Project"}, "notes_on_the_results": {"notes": ["Learned potentials relaxed the crystal again, with its symmetry kept, so the structure and all values here come from their relaxations and not from DFT's. They give no moments and no gap. This is PET-MAD's structure.", "Relaxed HfAu: space group P4/nmm, 4 atoms in the primitive cell, 19.26 Å³ per atom, 16.19 g/cm³", "{\"group\": \"P4/nmm\", \"origin\": 2, \"cell\": {\"a\": 3.497, \"c\": 6.299}, \"sites\": [[\"Hf\", \"2c\", 0.25, 0.25, 0.1466], [\"Au\", \"2c\", 0.25, 0.25, 0.6287]]}", "Neighbours: Hf has 6 Au (4 at 2.85, 1 at 3.04 and 1 at 3.26 Å) and 8 Hf (4 at 3.09 and 4 at 3.50 Å). Au has 6 Hf (4 at 2.85, 1 at 3.04 and 1 at 3.26 Å) and 4 Au at 2.96 Å.", "PET-MAD | r²SCAN | P4/nmm | 19.26 | −0.558 | −24", "PET-OMATPES | r²SCAN | P4/nmm | 19.18 | −0.597 | −24", "PET-OMat | PBE | P4/nmm | 19.56 | −0.580 | −28", "MACE-MPA-0 | PBE | P4/nmm | 19.21 | −0.547 | −38", "Each potential's energies are on its own scale. It relaxed the elements too, and the listed phases that were likeliest to compete: 3 compounds of other formulas. In PET-MAD the energy above these competing phases is −24 meV per atom, which is the height above the mixture.", "In PET-MAD, PET-OMATPES and MACE-MPA-0, the lowest mixture is 65% Hf₇Au₁₀ (from the Materials Project, space group Cmce) and 35% Hf₂Au (from the Materials Project, space group I4/mmm), by atoms. In PET-OMat, it is 70% Hf₃Au₄ (from OQMD, space group I4/mmm) and 30% Hf₂Au (from the Materials Project, space group I4/mmm), by atoms.", "Relaxing the crystal took 10 steps in PET-MAD, 10 steps in PET-OMATPES (from PET-MAD's result), 9 steps in PET-OMat and 8 steps in MACE-MPA-0."]}, "run_times": {"this_calculation": ["The learned potentials MACE-MPA-0, PET-MAD, PET-OMat and PET-OMATPES, relaxation in each, 8 runs: from 18 s (4 atoms) to 31 s (2 atoms) on 4 vCPUs, summing to 3.4 min."]}}